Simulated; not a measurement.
{"formula": "Fe2(SeO4)3", "space_group": "P2_1/c", "property": "electric field gradients and quadrupole couplings", "method": {"name": "r²SCAN+U (U = 2.5 eV on Fe)", "program": "dft", "known_error": "In our tests on 74 crystals, none a known magnet or with a U, 83 quadrupole couplings lay typically 10% from the measured ones, but small ones can be far off, and in four salts with nearly degenerate d orbitals Fe's Mössbauer splittings were mostly 1.6 to 3 times too large."}, "notes": ["The gradients are for atoms at rest. Vzz is the tensor's principal value of largest size. A coupling is the size of eQVzz/h, for the isotope's tabulated quadrupole moment Q (Stone, IAEA, INDC(NDS)-0833, 2021). A site's number counts its element's sites in the structure's order.", "The gradients are those of the magnetic state, whose order, uneven filling of the orbitals or slight distortion can give a site a gradient or an asymmetry that the structure's symmetry forbids. Where it makes a site's atoms differ, the largest is given. An NQR line leaves out the hyperfine field of that order, which would split it.", "The remaining notes are on the crystal's structure and ground state.", "In our tests on oxides, the gap in r²SCAN with a U missed measured ones by 0.5 eV on average, and was about as often too wide as too narrow.", "r²SCAN+U can choose the wrong magnetic order, or give one to a crystal that really has none."], "caution": "Some of these results are doubtful; see the notes after them.", "values": {"sites": {"Fe1": {"Vzz_1e21_V_per_m2": 1.17, "asymmetry": 0.68}, "Fe2": {"Vzz_1e21_V_per_m2": -2.08, "asymmetry": 0.99}, "Se1": {"Vzz_1e21_V_per_m2": 2.0, "asymmetry": 0.96}, "Se2": {"Vzz_1e21_V_per_m2": 3.33, "asymmetry": 0.42}, "Se3": {"Vzz_1e21_V_per_m2": -2.27, "asymmetry": 0.46}, "O1": {"Vzz_1e21_V_per_m2": 17.9, "asymmetry": 0.17, "Vzz_axis": "towards a neighbouring Se", "isotope": "17O", "quadrupole_coupling_size_MHz": 11.1, "highest_NQR_line_MHz": 3.31}, "O2": {"Vzz_1e21_V_per_m2": 17.9, "asymmetry": 0.26, "Vzz_axis": "towards a neighbouring Se", "isotope": "17O", "quadrupole_coupling_size_MHz": 11.1, "highest_NQR_line_MHz": 3.28}, "O3": {"Vzz_1e21_V_per_m2": 17.7, "asymmetry": 0.12, "Vzz_axis": "towards a neighbouring Se", "isotope": "17O", "quadrupole_coupling_size_MHz": 11.0, "highest_NQR_line_MHz": 3.28}, "O4": {"Vzz_1e21_V_per_m2": 18.1, "asymmetry": 0.08, "Vzz_axis": "towards a neighbouring Se", "isotope": "17O", "quadrupole_coupling_size_MHz": 11.2, "highest_NQR_line_MHz": 3.36}, "O5": {"Vzz_1e21_V_per_m2": 17.9, "asymmetry": 0.18, "Vzz_axis": "towards a neighbouring Se", "isotope": "17O", "quadrupole_coupling_size_MHz": 11.1, "highest_NQR_line_MHz": 3.3}, "O6": {"Vzz_1e21_V_per_m2": 17.7, "asymmetry": 0.17, "Vzz_axis": "towards a neighbouring Se", "isotope": "17O", "quadrupole_coupling_size_MHz": 10.9, "highest_NQR_line_MHz": 3.27}, "O7": {"Vzz_1e21_V_per_m2": 18.0, "asymmetry": 0.19, "Vzz_axis": "towards a neighbouring Se", "isotope": "17O", "quadrupole_coupling_size_MHz": 11.2, "highest_NQR_line_MHz": 3.32}, "O8": {"Vzz_1e21_V_per_m2": 17.8, "asymmetry": 0.15, "Vzz_axis": "towards a neighbouring Se", "isotope": "17O", "quadrupole_coupling_size_MHz": 11.0, "highest_NQR_line_MHz": 3.28}, "O9": {"Vzz_1e21_V_per_m2": 18.0, "asymmetry": 0.08, "Vzz_axis": "towards a neighbouring Se", "isotope": "17O", "quadrupole_coupling_size_MHz": 11.2, "highest_NQR_line_MHz": 3.34}, "O10": {"Vzz_1e21_V_per_m2": 17.9, "asymmetry": 0.16, "Vzz_axis": "towards a neighbouring Se", "isotope": "17O", "quadrupole_coupling_size_MHz": 11.1, "highest_NQR_line_MHz": 3.31}, "O11": {"Vzz_1e21_V_per_m2": 18.1, "asymmetry": 0.18, "Vzz_axis": "towards a neighbouring Se", "isotope": "17O", "quadrupole_coupling_size_MHz": 11.2, "highest_NQR_line_MHz": 3.34}, "O12": {"Vzz_1e21_V_per_m2": 18.0, "asymmetry": 0.12, "Vzz_axis": "towards a neighbouring Se", "isotope": "17O", "quadrupole_coupling_size_MHz": 11.1, "highest_NQR_line_MHz": 3.33}}}, "structure": {"cell": {"a": 8.577, "b": 8.939, "c": 14.604, "beta": 124.66}, "sites": [["Fe", "4e", 0.1308, 0.0322, 0.3828], ["Fe", "4e", 0.3675, 0.0322, 0.1155], ["Se", "4e", 0.0323, 0.6186, 0.6434], ["Se", "4e", 0.2554, 0.1242, 0.6522], ["Se", "4e", 0.4561, 0.7471, 0.9933], ["O", "4e", 0.0367, 0.7143, 0.1907], ["O", "4e", 0.1143, 0.0795, 0.6897], ["O", "4e", 0.1178, 0.0034, 0.2443], ["O", "4e", 0.1467, 0.0962, 0.5183], ["O", "4e", 0.1644, 0.6113, 0.5946], ["O", "4e", 0.1901, 0.0762, 0.9536], ["O", "4e", 0.2499, 0.6701, 0.9459], ["O", "4e", 0.2969, 0.1957, 0.1769], ["O", "4e", 0.3771, 0.1227, 0.4352], ["O", "4e", 0.45, 0.023, 0.7211], ["O", "4e", 0.4574, 0.6878, 0.3882], ["O", "4e", 0.4947, 0.6217, 0.5827]], "relaxed_in": "r²SCAN+U (U = 2.5 eV on Fe)", "starting_structure": "a calculated one from the Materials Project"}, "ground_state": {"method": "r²SCAN+U", "program": "dft", "energy_above_hull_meV_per_atom": 0, "magnetic_order": "ferrimagnetic"}, "notes_on_the_results": {"notes": ["By Löwdin's projections, O11's p orbital along the axis of Vzz holds 1.38 electrons, and the two across it 1.81 each on average; O4's p orbital along the axis of Vzz holds 1.40 electrons, and the two across it 1.83 each on average; O7's p orbital along the axis of Vzz holds 1.38 electrons, and the two across it 1.81 each on average. These counts move charge from anions to cations, so they compare only between sites with like neighbours, and to about 0.03 electron. In our tests such counts followed large changes of a gradient, but not always those of about 10%.", "Where the asymmetry is near 1, Vzz's sign and axis say little.", "The remaining notes are on the crystal's structure and ground state.", "Its opposed Fe moments are equal, as in an antiferromagnet, and it counts as ferrimagnetic only because no symmetry relates their sites."]}, "run_times": {"this_property": ["r²SCAN+U single point with electric field gradients (68 atoms, 48 k-points, spin-polarised): 3.2 min on 16 vCPUs (AMD EPYC).", "r²SCAN+U single point (68 atoms, 48 k-points, spin-polarised): 3.4 min on 16 vCPUs (AMD EPYC).", "Together these used 1.8 vCPU-hours."]}}